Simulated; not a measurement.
{"material": "amorphous SiO₂/largely crystalline HfO₂ with an oxide layer of 75% P and 25% Pr", "family": "dipole layers between amorphous silica and largely crystalline hafnia", "design": {"dopant": "P", "codopant": "Pr", "share": 25}, "added_cations_1e14_per_cm2": {"P": 5.44, "Pr": 1.81}, "method": "Learned potentials made this structure. NEP89 quenched the two films, and PET-MAD relaxed them, and then, with every mass set to 25 u, melted the middle of the stack at 5000 K, held it at 3200 K for 4.5 ps, cooled it to 1400 K in 9 ps and then to 100 K, and relaxed it. r²SCAN in our DFT code at 500 eV (PAW, Γ point, dipole correction) then relaxed it for up to 12 steps, towards 0.12 eV/Å. Atoms tagged 0 stayed where the potentials put them, and those tagged 2 moved as one body. The undoped stacks' and crystalline oxides' values were calculated beforehand in our DFT code, with the same PAW files. A threshold shift is the vacuum step of a blank, which is the same stack with a layer of HfO₂, less this stack's. The learned potential is poor for open 4f shells, so it melted La in place of Pr, and only the DFT relaxation tells the two apart. There Pr is trivalent, with its 4f electrons held in the core, so their levels are left out of the gap. In trials with P alone, no chain of bonds joined the silica to the hafnia in 3 of 16 cells. The shift of such a cell is that of two separate faces with the oxide between them, and not of a bonded gate stack.", "check_against_measurements": "This method missed its check: for six elements, differences between mean shifts were 0.32 V off, where 0.25 was allowed and predicting no change gives 0.44. That supports a large change's direction, and not its size. The other quantities are unchecked. No measured shift was compared for P. No measured shift was compared for Pr.", "limits": "There is no silicon channel, gate metal or fixed charge, and the layer was put at the interface by hand. The potentials have no explicit long-range electrostatics. PET-MAD's energies favour large dipoles more than r²SCAN's do, so it probably exaggerates differences between layers. The slab's free faces can set its gap. The melt's height is fixed by an assumed volume for each oxide, which the added thickness mostly repeats.", "note": "This is one small glass. Its step scatters from glass to glass by 0.6 to 1.2 V, depending on the layer, so only the mean of many is a prediction. A state's shares are as our DFT code divides it among the atoms, and another division would give other shares.", "caution": "Some of these results are doubtful; see the notes after them.", "zero_of_the_shifts": "The blank only adds HfO₂ to HfO₂, which should shift nothing, yet its vacuum step lies 0.26 ± 0.05 V from that of the stack with no layer, for an unknown cause. So the zero of these shifts is unsure by about that much, and those from the blank were mostly more negative than the measured ones.", "threshold_shift_of_all_cells_V": {"mean": -0.481, "standard_error": 0.098, "cells": 127, "mean_from_the_stack_with_no_layer": -0.208}, "r2SCAN": {"vacuum_step_hafnia_less_silica_eV": -0.389, "slab_gap_eV": 4.217, "highest_filled_state_shares": {"Si": 0.0, "O": 0.95, "Hf": 0.01, "P": 0.03, "Pr": 0.0}, "lowest_empty_state_shares": {"Si": 0.29, "O": 0.7, "Hf": 0.0, "P": 0.0, "Pr": 0.0}, "threshold_shift_V": -1.633, "largest_force_left_eV_per_angstrom": 0.113, "dopants": {"P": {"effective_coordination_number": 3.9, "oxygen_bond_angstrom": 1.533, "share_of_its_oxygens_on_Si": 0.38, "share_of_its_oxygens_on_Hf": 0.38}, "Pr": {"effective_coordination_number": 4.92, "oxygen_bond_angstrom": 2.416, "share_of_its_oxygens_on_Si": 0.18, "share_of_its_oxygens_on_Hf": 0.36}}, "Si_O_Si_bridges": 43, "oxygens_on_one_Si": 10, "O_O_bonds": 0}, "structure_from_the_learned_potentials": {"cell_angstrom": [10.5, 10.5, 30.0], "elements": "Si O Si O Si O Si Si O O O Si O Si O O O Si O O O O Si O Si O O O O Si O O O O O O Si Si Si Si Si O O O O O Si O O O O O O O O O Si O O O Si Si O O O Si O Si O O Si Si O O Hf Hf O O Hf O Hf O O O O Hf Hf O Hf O Hf O O Hf O O O O O Hf O Hf O O O O Hf O O O O Hf O O Hf O O Hf Hf O O Hf O Hf Hf O Hf O O O Hf O O O Hf O O O O O O Hf Hf O O O O O O P P Pr P O P O O Pr O O O P O O O O P O O O", "tags": "01010000111111011111110110011001001011101000011110000010000101001101001012122112212112211222111221112121111122121111221112221212122122122212122211111111111111111111111111", "positions_angstrom": [[3.743, 9.258, 7.257], [7.441, 5.696, 10.855], [0.996, 9.025, 6.415], [5.176, 4.51, 10.409], [5.669, 6.847, 7.423], [3.729, 0.395, 7.47], [1.188, 6.043, 6.096], [9.689, 3.949, 5.864], [8.442, 9.589, 12.769], [1.978, 8.489, 12.421], [9.445, 3.782, 12.672], [8.724, 1.298, 9.304], [1.047, 7.626, 10.153], [1.625, 4.415, 10.828], [6.398, 7.084, 8.848], [9.821, 5.432, 14.483], [3.515, 2.6, 13.952], [6.238, 7.061, 13.61], [0.262, 4.603, 9.94], [8.951, 0.025, 10.272], [5.688, 5.743, 12.817], [1.731, 3.209, 11.923], [3.985, 4.706, 6.217], [6.489, 10.008, 11.058], [2.993, 2.276, 12.476], [5.349, 4.508, 5.291], [6.988, 3.467, 7.125], [8.751, 2.593, 10.313], [5.508, 0.443, 13.199], [10.188, 5.199, 8.53], [9.614, 4.097, 7.492], [8.218, 1.459, 12.616], [8.946, 6.193, 8.814], [3.477, 3.138, 6.456], [2.762, 4.07, 9.706], [4.702, 2.614, 8.537], [6.242, 4.886, 11.544], [9.439, 6.908, 13.902], [4.188, 3.317, 9.922], [4.295, 1.884, 7.153], [8.359, 2.872, 11.861], [2.595, 9.152, 6.107], [4.532, 5.652, 7.467], [8.241, 4.316, 5.159], [0.747, 9.041, 8.026], [4.03, 2.286, 11.185], [1.161, 7.245, 11.735], [8.216, 8.09, 10.523], [10.243, 7.129, 12.512], [8.18, 1.117, 6.121], [0.695, 7.567, 5.749], [9.844, 1.242, 8.13], [0.072, 10.287, 5.927], [0.232, 5.026, 5.278], [1.844, 10.068, 10.312], [2.716, 5.594, 5.692], [6.854, 4.629, 5.974], [5.634, 1.477, 6.34], [7.288, 1.22, 8.532], [6.887, 3.502, 12.077], [9.772, 1.103, 6.479], [8.053, 9.54, 11.159], [5.046, 8.304, 6.92], [3.22, 8.6, 8.65], [7.845, 6.957, 13.684], [7.745, 6.78, 9.706], [6.85, 6.189, 6.483], [1.718, 8.817, 9.277], [0.929, 5.877, 7.707], [10.278, 2.436, 5.68], [2.53, 9.879, 11.768], [7.044, 1.832, 7.035], [6.277, 1.218, 17.173], [3.095, 2.993, 22.828], [5.613, 1.237, 19.215], [1.847, 6.485, 24.415], [5.95, 4.74, 24.838], [9.908, 7.981, 15.002], [2.858, 10.016, 20.644], [0.7, 4.736, 24.841], [1.847, 2.987, 24.414], [2.084, 6.721, 19.031], [8.345, 2.987, 22.829], [10.041, 5.911, 19.376], [6.846, 9.799, 18.88], [9.758, 8.235, 23.31], [7.097, 2.988, 24.415], [7.109, 6.56, 18.869], [3.181, 2.958, 20.714], [0.702, 8.236, 24.835], [4.509, 8.239, 23.31], [5.624, 9.989, 23.025], [4.013, 4.72, 21.276], [5.951, 4.7, 18.776], [1.295, 9.863, 19.191], [0.702, 1.238, 24.838], [8.344, 6.491, 22.828], [7.16, 4.736, 20.728], [4.697, 6.246, 19.396], [5.558, 8.144, 19.331], [3.143, 4.741, 24.787], [8.106, 6.544, 20.588], [0.373, 6.484, 23.025], [4.453, 2.985, 19.152], [4.319, 8.234, 21.064], [1.091, 1.73, 17.426], [8.18, 10.007, 20.585], [1.834, 8.242, 21.04], [0.375, 2.988, 23.024], [3.093, 9.987, 22.827], [0.006, 7.984, 17.41], [9.76, 4.736, 23.312], [9.499, 1.221, 21.122], [5.793, 4.263, 16.885], [7.788, 10.393, 17.069], [9.537, 8.239, 20.803], [8.394, 1.241, 24.786], [1.846, 9.986, 24.412], [0.639, 7.937, 19.378], [4.272, 1.27, 21.174], [4.319, 10.056, 19.24], [9.76, 1.238, 23.311], [5.951, 1.238, 24.84], [7.095, 6.488, 24.414], [8.125, 2.873, 20.686], [3.144, 8.238, 24.785], [3.149, 6.534, 20.665], [3.143, 1.24, 24.78], [7.009, 8.23, 20.873], [8.391, 4.739, 24.783], [4.509, 4.739, 23.311], [9.069, 0.209, 18.797], [8.394, 8.238, 24.787], [8.343, 9.989, 22.829], [0.358, 1.17, 19.09], [5.623, 2.988, 23.026], [3.094, 6.488, 22.828], [5.952, 8.241, 24.837], [5.822, 8.39, 12.757], [0.371, 9.987, 23.025], [7.03, 2.896, 19.032], [4.511, 1.238, 23.309], [7.097, 9.988, 24.416], [5.623, 6.49, 23.023], [5.534, 7.188, 15.054], [1.505, 4.421, 20.275], [2.357, 0.727, 12.63], [6.93, 1.134, 20.803], [1.448, 9.299, 15.714], [9.465, 3.917, 14.282], [5.469, 9.834, 12.25], [5.876, 2.704, 15.323], [8.724, 0.403, 13.651], [6.981, 8.795, 16.246], [0.089, 8.831, 16.148], [9.643, 4.596, 21.264], [0.083, 3.11, 14.845], [1.473, 1.195, 15.302], [8.074, 3.616, 14.786], [1.868, 5.786, 11.699], [4.972, 7.925, 17.376], [0.022, 4.566, 19.974], [10.2, 0.482, 13.827], [9.927, 3.292, 19.315], [7.844, 0.57, 14.877], [1.815, 1.453, 20.491], [5.447, 8.469, 16.039], [9.707, 10.074, 16.346], [4.127, 9.628, 11.497], [4.663, 9.571, 15.455]]}, "structure_after_r2SCAN": {"cell_angstrom": [10.5, 10.5, 30.0], "elements": "Si O Si O Si O Si Si O O O Si O Si O O O Si O O O O Si O Si O O O O Si O O O O O O Si Si Si Si Si O O O O O Si O O O O O O O O O Si O O O Si Si O O O Si O Si O O Si Si O O Hf Hf O O Hf O Hf O O O O Hf Hf O Hf O Hf O O Hf O O O O O Hf O Hf O O O O Hf O O O O Hf O O Hf O O Hf Hf O O Hf O Hf Hf O Hf O O O Hf O O O Hf O O O O O O Hf Hf O O O O O O P P Pr P O P O O Pr O O O P O O O O P O O O", "tags": "01010000111111011111110110011001001011101000011110000010000101001101001012122112212112211222111221112121111122121111221112221212122122122212122211111111111111111111111111", "positions_angstrom": [[3.743, 9.258, 7.257], [7.443, 5.554, 10.749], [0.996, 9.025, 6.415], [5.128, 4.443, 10.32], [5.669, 6.847, 7.423], [3.729, 0.395, 7.47], [1.188, 6.043, 6.096], [9.689, 3.949, 5.864], [8.425, 9.5, 12.68], [1.924, 8.362, 12.389], [9.442, 3.671, 12.63], [8.722, 1.266, 9.293], [1.089, 7.511, 10.087], [1.598, 4.316, 10.808], [6.398, 7.084, 8.848], [9.726, 5.308, 14.45], [3.464, 2.429, 13.936], [6.203, 6.936, 13.433], [0.237, 4.573, 9.933], [8.919, -0.051, 10.198], [5.585, 5.696, 12.597], [1.693, 3.102, 11.896], [3.985, 4.706, 6.217], [6.442, 9.965, 10.974], [2.946, 2.165, 12.448], [5.349, 4.508, 5.291], [6.988, 3.467, 7.125], [8.763, 2.551, 10.291], [5.474, 0.377, 13.119], [10.188, 5.199, 8.53], [9.614, 4.097, 7.492], [8.139, 1.364, 12.529], [8.946, 6.193, 8.814], [3.477, 3.138, 6.456], [2.697, 3.946, 9.663], [4.702, 2.614, 8.537], [6.215, 4.788, 11.427], [9.391, 6.73, 13.727], [4.134, 3.245, 9.914], [4.295, 1.884, 7.153], [8.33, 2.802, 11.83], [2.595, 9.152, 6.107], [4.532, 5.652, 7.467], [8.241, 4.316, 5.159], [0.747, 9.041, 8.026], [4.002, 2.212, 11.175], [1.166, 7.103, 11.667], [8.177, 8.013, 10.531], [10.211, 6.872, 12.333], [8.18, 1.117, 6.121], [0.695, 7.567, 5.749], [9.844, 1.242, 8.13], [0.072, 10.287, 5.927], [0.232, 5.026, 5.278], [1.786, 9.987, 10.322], [2.716, 5.594, 5.692], [6.854, 4.629, 5.974], [5.634, 1.477, 6.34], [7.288, 1.22, 8.532], [6.846, 3.419, 12.009], [9.772, 1.103, 6.479], [8.007, 9.484, 11.09], [5.046, 8.304, 6.92], [3.22, 8.6, 8.65], [7.805, 6.791, 13.471], [7.731, 6.723, 9.696], [6.85, 6.189, 6.483], [1.712, 8.758, 9.268], [0.929, 5.877, 7.707], [10.278, 2.436, 5.68], [2.482, 9.758, 11.767], [7.044, 1.832, 7.035], [6.224, 0.786, 16.923], [3.104, 2.488, 22.491], [5.563, 0.762, 18.984], [1.856, 5.98, 24.077], [5.959, 4.235, 24.501], [9.898, 7.899, 14.688], [2.845, 9.505, 20.343], [0.709, 4.231, 24.504], [1.856, 2.483, 24.077], [2.028, 6.204, 18.693], [8.354, 2.482, 22.491], [10.002, 5.407, 18.982], [6.826, 9.348, 18.615], [9.768, 7.731, 22.973], [7.106, 2.483, 24.078], [7.075, 6.087, 18.568], [3.134, 2.472, 20.382], [0.711, 7.731, 24.498], [4.518, 7.735, 22.973], [5.633, 9.484, 22.688], [4.007, 4.216, 20.921], [5.894, 4.216, 18.498], [1.315, 9.385, 18.891], [0.711, 0.733, 24.5], [8.353, 5.986, 22.491], [7.151, 4.251, 20.427], [4.646, 5.798, 19.044], [5.549, 7.671, 19.055], [3.152, 4.236, 24.449], [8.1, 6.05, 20.265], [0.382, 5.979, 22.688], [4.396, 2.492, 18.827], [4.295, 7.73, 20.752], [1.229, 1.402, 17.358], [8.158, 9.51, 20.297], [1.807, 7.72, 20.705], [0.384, 2.483, 22.687], [3.102, 9.482, 22.49], [0.053, 7.7, 17.054], [9.768, 4.231, 22.974], [9.513, 0.737, 20.809], [5.756, 3.843, 16.632], [7.772, 10.04, 16.862], [9.531, 7.736, 20.451], [8.403, 0.736, 24.449], [1.855, 9.481, 24.074], [0.625, 7.461, 19.036], [4.281, 0.806, 20.835], [4.3, 9.57, 18.966], [9.769, 0.734, 22.973], [5.96, 0.733, 24.503], [7.104, 5.984, 24.076], [8.106, 2.386, 20.373], [3.153, 7.733, 24.448], [3.118, 6.027, 20.319], [3.152, 0.735, 24.442], [7.001, 7.733, 20.587], [8.4, 4.234, 24.446], [4.518, 4.234, 22.974], [9.067, -0.275, 18.548], [8.404, 7.734, 24.449], [8.352, 9.485, 22.492], [0.362, 0.672, 18.894], [5.632, 2.484, 22.689], [3.103, 5.984, 22.491], [5.961, 7.736, 24.5], [5.848, 8.335, 12.663], [0.38, 9.482, 22.687], [6.975, 2.405, 18.758], [4.52, 0.733, 22.972], [7.106, 9.483, 24.078], [5.632, 5.985, 22.686], [5.438, 6.94, 14.834], [1.46, 3.896, 19.898], [2.32, 0.617, 12.602], [6.934, 0.65, 20.537], [1.466, 9.153, 15.431], [9.428, 3.78, 14.25], [5.44, 9.757, 12.177], [5.908, 2.238, 15.081], [8.72, 0.312, 13.533], [6.93, 8.507, 15.958], [0.124, 8.654, 15.871], [9.645, 4.146, 20.917], [0.066, 3.009, 14.823], [1.445, 1.071, 15.188], [8.039, 3.406, 14.684], [1.936, 5.677, 11.651], [4.915, 7.626, 17.124], [-0.021, 4.076, 19.601], [10.189, 0.448, 13.66], [9.855, 2.798, 18.986], [7.84, 0.42, 14.765], [1.793, 0.919, 20.307], [5.381, 8.211, 15.813], [9.74, 9.884, 16.13], [4.08, 9.525, 11.47], [4.599, 9.316, 15.23]]}, "notes_on_the_results": {"known_limit": "Where our DFT code holds a lanthanide's 4f shell in the core, it uses pslibrary's PAW files with an added f projector. That projector was set by agreement with VASP, so a repeat in VASP isn't wholly independent. "}, "run_times": ["melt and quench of 2 cells with the learned potential PET-MAD, 64 runs (170 atoms): 2,153 to 7,219 s each on 4 vCPUs (AMD EPYC, Intel Xeon).", "r²SCAN relaxation in our DFT code, 128 runs (170 atoms): 154 to 1,458 s each on 16 vCPUs (AMD EPYC, Intel Xeon).", "HSE06 single point in our DFT code, 4 runs (170 atoms): 589 to 889 s each on 16 vCPUs (AMD EPYC, Intel Xeon)."]}